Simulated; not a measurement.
{"material": "amorphous Ga₀.₅Si₀.₅O₁.₅N₀.₁₇ on Si", "family": "amorphous insulators on silicon, germanium and other cubic channels", "design": {"channel": "Si", "host": "Si", "guest": "Ga", "share": 0.5, "nitrogen": 0.1}, "what": "one periodic stack of amorphous Ga₀.₅Si₀.₅O₁.₅N₀.₁₇ and Si(001), with two interfaces", "formula": "Ga25N9O90Si113", "method": "A stack is periodic, with two abrupt interfaces on Si(001), and has no native oxide, interlayer, hydrogen or fixed charge. The insulator has just enough extra anions to take the electrons of the faces' cut bonds. The insulator was melted and quenched between the faces by the learned potential PET-MAD, with every mass set to 25 u, under restraints that keep the channel whole, its back bonds free of anions, the anions apart and the film unpolarised. Then r²SCAN relaxed it for up to about eight steps at one k-point, with the channel's inner planes held, and lined up the two sides by the potentials at their atoms. The insulator's edges are medians over 6 cells of the glass alone, which PET-MAD quenched and r²SCAN relaxed. They are from PBE0 with 1/ε∞ of exact exchange, in one snapshot of PET-MAD's zero-point and 300 K vibrations. The channel's edges are HSE06's at r²SCAN's lattice, with the valence edge raised as spin–orbit coupling raises r²SCAN's. The code is our DFT code, but for the channel's lattice and spin–orbit shift and the glass's ε∞, which are VASP's.", "check_against_measurements": {"summary": "This method failed its check, against internal photoemission from one group on 12 channels and photoemission from seven groups on silicon. Between channels, a change in the insulator's conduction edge over the channel's valence edge was 0.68 eV off (root mean square), where 0.5 was allowed and predicting no change gives 0.70. A change of insulator was 0.69 eV off for electrons, against 0.64, and 0.87 for holes, against 0.92. Without silica, both were about twice as far off as predicting no change. Against internal photoemission, the conduction edges of insulators other than silica lay 0.5 eV too low on silicon, on average, and 0.5 eV too high on germanium. Barriers for holes were 0.7 eV too high on average, and Al₂O₃'s and HfO₂'s on silicon 0.9 to 2.3 eV too high. Nine of the alloy channels weren't compared, SiGe among them. The channel's gap, which the barrier for electrons subtracts, is unchecked, as are the density, the permittivity and the bonds.", "properties": {}}, "caveats": ["The potential feels no long-range field, and it sets where the ions near the interface end up, and so the interface's dipole. Melting eight pairs again in r²SCAN moved their mean barriers by up to 0.7 eV, and the standard errors leave that out.", "A stack has a gap if r²SCAN gives it over 0.3 eV at its one k-point. The others are averaged in, and the mean is unsound if they are the majority.", "By our own rule, a cell is partly crystallised if its cations' strongest Bragg peak is over half a perfect crystal's. Glassy ones have 0.15 to 0.4 of it, and some lie between.", "The hybrid's gaps of these glasses can miss those of real films by about 2 eV either way. Silica's is 9.9 eV against a measured 8.9 (Afanas'ev and Stesmans, 2000)."], "against_photoemission": "This very pair wasn't compared. In the check's Si₀.₆Hf₀.₄O₂ on Si, the insulator's conduction edge over the channel's valence edge is 0.28 eV above one group's measured value, and the barrier for holes is 1.22 eV above one group's measured value. In the check's SiO₂ on Si, the insulator's conduction edge over the channel's valence edge is 0.11 eV below the median of 3 series of measurements (whose values span 0.2 eV), and the barrier for holes is 1.13 eV above the median of 5 series of measurements (whose values span 0.5 eV). Nitrogen moves the valence edge, and this design may miss by another amount.", "this_stack": {"electron_barrier_ev": 2.106, "hole_barrier_ev": 3.139, "r2scan_gap_at_one_k_point_ev": 0.449}, "mean_of_all_stacks": {"electron_barrier_ev": 0.881, "hole_barrier_ev": 4.36, "percent_with_a_gap": 60.0}, "partly_crystallised": false, "strongest_bragg_peak_of_the_cations": 0.266, "mean_atom_of_the_channel_faces": {"bonds_to_insulator_anions": 2.0, "bonds_to_insulator_cations": 0.0, "bonds_along_the_face": 0.0, "share_with_under_four_bonds": 0.0}, "largest_force_left_ev_angstrom": 0.155, "quench_ps": 14.1, "structure_from_learned_potential": {"lattice_angstrom": [[10.88, 0.0, 0.0], [0.0, 10.88, 0.0], [0.0, 0.0, 33.812]], "sites_fractional": [["Si", 0.0276, 0.0209, 0.3969], ["Si", 0.243, 0.2237, 0.3959], ["Si", 0.021, 0.5139, 0.4026], ["Si", 0.221, 0.7331, 0.4004], ["Si", 0.5208, 0.0342, 0.4034], ["Si", 0.7454, 0.2292, 0.4077], ["Si", 0.5151, 0.5315, 0.4111], ["Si", 0.7374, 0.7214, 0.4011], ["Si", 0.1288, 0.3744, 0.361], ["Si", 0.3844, 0.1216, 0.3568], ["Si", 0.1237, 0.8723, 0.3579], ["Si", 0.3777, 0.6281, 0.3646], ["Si", 0.6254, 0.3782, 0.3693], ["Si", 0.8764, 0.1289, 0.3614], ["Si", 0.6259, 0.876, 0.366], ["Si", 0.8746, 0.6138, 0.3605], ["Si", 0.0004, 0.2532, 0.3212], ["Si", 0.2521, 0.9977, 0.32], ["Si", 0.9944, 0.7466, 0.3208], ["Si", 0.2549, 0.502, 0.3225], ["Si", 0.5065, 0.2587, 0.3224], ["Si", 0.7501, 0.9985, 0.3231], ["Si", 0.5006, 0.7539, 0.3236], ["Si", 0.7451, 0.4929, 0.3226], ["Si", 0.125, 0.125, 0.2815], ["Si", 0.375, 0.375, 0.2815], ["Si", 0.125, 0.625, 0.2815], ["Si", 0.375, 0.875, 0.2815], ["Si", 0.625, 0.125, 0.2815], ["Si", 0.875, 0.375, 0.2815], ["Si", 0.625, 0.625, 0.2815], ["Si", 0.875, 0.875, 0.2815], ["Si", 0.0, 0.0, 0.2413], ["Si", 0.25, 0.25, 0.2413], ["Si", 0.0, 0.5, 0.2413], ["Si", 0.25, 0.75, 0.2413], ["Si", 0.5, 0.0, 0.2413], ["Si", 0.75, 0.25, 0.2413], ["Si", 0.5, 0.5, 0.2413], ["Si", 0.75, 0.75, 0.2413], ["Si", 0.125, 0.375, 0.2011], ["Si", 0.375, 0.125, 0.2011], ["Si", 0.125, 0.875, 0.2011], ["Si", 0.375, 0.625, 0.2011], ["Si", 0.625, 0.375, 0.2011], ["Si", 0.875, 0.125, 0.2011], ["Si", 0.625, 0.875, 0.2011], ["Si", 0.875, 0.625, 0.2011], ["Si", 0.0, 0.25, 0.1609], ["Si", 0.25, 0.0, 0.1609], ["Si", 0.0, 0.75, 0.1609], ["Si", 0.25, 0.5, 0.1609], ["Si", 0.5, 0.25, 0.1609], ["Si", 0.75, 0.0, 0.1609], ["Si", 0.5, 0.75, 0.1609], ["Si", 0.75, 0.5, 0.1609], ["Si", 0.125, 0.125, 0.1207], ["Si", 0.375, 0.375, 0.1207], ["Si", 0.125, 0.625, 0.1207], ["Si", 0.375, 0.875, 0.1207], ["Si", 0.625, 0.125, 0.1207], ["Si", 0.875, 0.375, 0.1207], ["Si", 0.625, 0.625, 0.1207], ["Si", 0.875, 0.875, 0.1207], ["Si", 0.997, 0.0047, 0.0779], ["Si", 0.249, 0.2452, 0.0809], ["Si", 0.0092, 0.4932, 0.0803], ["Si", 0.2527, 0.7471, 0.0771], ["Si", 0.4995, 0.9952, 0.0826], ["Si", 0.7539, 0.2501, 0.0803], ["Si", 0.5001, 0.5046, 0.0797], ["Si", 0.7493, 0.7523, 0.0799], ["Si", 0.1313, 0.3628, 0.0374], ["Si", 0.3762, 0.1184, 0.0431], ["Si", 0.133, 0.8882, 0.0383], ["Si", 0.3777, 0.614, 0.0336], ["Si", 0.6343, 0.3843, 0.0422], ["Si", 0.8693, 0.1289, 0.0354], ["Si", 0.6137, 0.8719, 0.0401], ["Si", 0.8879, 0.6295, 0.0441], ["Si", 0.9814, 0.2722, 0.994], ["Si", 0.2869, 0.9806, 0.9963], ["Si", 0.019, 0.7471, 0.0034], ["Si", 0.289, 0.4446, 0.9965], ["Si", 0.5018, 0.2518, 0.0092], ["Si", 0.6932, 0.0383, 0.0039], ["Si", 0.4845, 0.7616, 0.993], ["Si", 0.7847, 0.492, 0.0032], ["O", 0.3933, 0.9108, 0.732], ["O", 0.6918, 0.8822, 0.5685], ["O", 0.2944, 0.3456, 0.8695], ["O", 0.2411, 0.3914, 0.4968], ["O", 0.1379, 0.0014, 0.7332], ["N", 0.4433, 0.4995, 0.4551], ["O", 0.0178, 0.878, 0.7868], ["Ga", 0.7713, 0.272, 0.7628], ["N", 0.4929, 0.7272, 0.6713], ["Ga", 0.2939, 0.6752, 0.7893], ["N", 0.2692, 0.6592, 0.5143], ["Si", 0.9352, 0.7065, 0.6768], ["O", 0.0818, 0.1068, 0.8053], ["O", 0.6746, 0.4809, 0.6498], ["Ga", 0.4883, 0.1908, 0.7894], ["Ga", 0.9481, 0.3223, 0.4758], ["O", 0.9986, 0.5601, 0.925], ["Si", 0.2451, 0.0191, 0.9044], ["Ga", 0.5916, 0.7467, 0.5662], ["O", 0.6277, 0.631, 0.4181], ["O", 0.2092, 0.6952, 0.8348], ["Si", 0.6146, 0.1899, 0.9319], ["Ga", 0.701, 0.0017, 0.5221], ["Ga", 0.4381, 0.6048, 0.5025], ["Ga", 0.6238, 0.3715, 0.6909], ["O", 0.0203, 0.843, 0.6785], ["O", 0.2245, 0.894, 0.5269], ["O", 0.2183, 0.7127, 0.7362], ["Si", 0.7227, 0.8086, 0.8606], ["Si", 0.7729, 0.9827, 0.9241], ["Ga", 0.169, 0.7752, 0.487], ["N", 0.7631, 0.9096, 0.7654], ["Si", 0.5257, 0.6624, 0.9036], ["O", 0.0262, 0.2422, 0.9482], ["Ga", 0.6554, 0.9949, 0.7973], ["O", 0.895, 0.0621, 0.9266], ["O", 0.4409, 0.0818, 0.6442], ["O", 0.2635, 0.0338, 0.952], ["O", 0.7981, 0.0805, 0.5583], ["O", 0.7113, 0.3015, 0.9257], ["O", 0.6134, 0.2054, 0.6843], ["Ga", 0.2997, 0.7702, 0.5571], ["O", 0.2545, 0.9427, 0.7968], ["O", 0.2686, 0.1173, 0.5041], ["O", 0.1113, 0.0729, 0.8964], ["O", 0.2236, 0.4691, 0.9534], ["O", 0.9379, 0.7913, 0.9654], ["Ga", 0.0914, 0.1689, 0.6078], ["O", 0.792, 0.9323, 0.4848], ["Si", 0.9519, 0.9746, 0.6582], ["O", 0.3294, 0.033, 0.5768], ["O", 0.4772, 0.4399, 0.7032], ["O", 0.6335, 0.9117, 0.8435], ["O", 0.0131, 0.6225, 0.7087], ["O", 0.5447, 0.0401, 0.519], ["Si", 0.1607, 0.5959, 0.7087], ["N", 0.5959, 0.1515, 0.9811], ["O", 0.8507, 0.0134, 0.6905], ["O", 0.4681, 0.2313, 0.5856], ["O", 0.6525, 0.1663, 0.7812], ["Si", 0.9654, 0.4003, 0.5715], ["Si", 0.7671, 0.9892, 0.5941], ["Ga", 0.6615, 0.4558, 0.9283], ["O", 0.8533, 0.4809, 0.5912], ["O", 0.6375, 0.4199, 0.5689], ["O", 0.835, 0.78, 0.8299], ["O", 0.2513, 0.8039, 0.4407], ["Si", 0.8753, 0.8911, 0.7996], ["Ga", 0.1814, 0.8715, 0.7037], ["Ga", 0.6508, 0.663, 0.6605], ["O", 0.4839, 0.2443, 0.9168], ["Si", 0.2685, 0.7399, 0.876], ["O", 0.4365, 0.7674, 0.5887], ["O", 0.2079, 0.6703, 0.9127], ["O", 0.4281, 0.7753, 0.7929], ["O", 0.2135, 0.613, 0.6634], ["Ga", 0.757, 0.8904, 0.7114], ["O", 0.8666, 0.0247, 0.8253], ["O", 0.2006, 0.4669, 0.727], ["O", 0.7336, 0.9466, 0.9681], ["O", 0.9306, 0.3731, 0.5259], ["O", 0.2544, 0.8842, 0.8863], ["O", 0.6635, 0.0717, 0.9071], ["Ga", 0.8731, 0.6575, 0.9418], ["Si", 0.3684, 0.1465, 0.6069], ["O", 0.883, 0.9307, 0.6177], ["O", 0.3793, 0.8668, 0.9876], ["O", 0.6763, 0.0533, 0.6256], ["O", 0.2128, 0.732, 0.6019], ["O", 0.0976, 0.0895, 0.5587], ["O", 0.5796, 0.957, 0.6893], ["O", 0.4827, 0.2651, 0.8387], ["Ga", 0.4969, 0.352, 0.5522], ["O", 0.5638, 0.7013, 0.5159], ["Ga", 0.1041, 0.6056, 0.614], ["O", 0.5247, 0.7272, 0.9474], ["O", 0.4807, 0.0212, 0.7929], ["O", 0.9776, 0.2841, 0.6004], ["Si", 0.1344, 0.5849, 0.9426], ["O", 0.5238, 0.5138, 0.9071], ["O", 0.4403, 0.0178, 0.4422], ["O", 0.8832, 0.3843, 0.991], ["N", 0.785, 0.7387, 0.686], ["O", 0.7404, 0.3872, 0.7294], ["O", 0.8983, 0.2543, 0.7941], ["O", 0.3572, 0.5169, 0.7878], ["Ga", 0.438, 0.1115, 0.4875], ["Si", 0.9015, 0.8628, 0.4642], ["Si", 0.4525, 0.8658, 0.6901], ["Si", 0.3687, 0.3689, 0.47], ["O", 0.6519, 0.6888, 0.878], ["Si", 0.1214, 0.9861, 0.7801], ["O", 0.9546, 0.2136, 0.8679], ["O", 0.414, 0.7086, 0.8768], ["O", 0.3111, 0.8711, 0.6675], ["O", 0.6331, 0.1299, 0.4136], ["O", 0.8105, 0.2609, 0.4485], ["Si", 0.3891, 0.9097, 0.7799], ["N", 0.3013, 0.2682, 0.439], ["O", 0.2477, 0.2205, 0.6189], ["O", 0.6696, 0.6442, 0.6027], ["Ga", 0.3578, 0.4224, 0.737], ["O", 0.1235, 0.6519, 0.986], ["O", 0.8342, 0.7669, 0.4337], ["O", 0.9591, 0.6539, 0.6338], ["O", 0.4663, 0.2865, 0.4976], ["O", 0.3407, 0.102, 0.8791], ["Si", 0.9969, 0.1547, 0.9101], ["O", 0.0044, 0.7889, 0.4885], ["Ga", 0.1586, 0.2362, 0.4779], ["Si", 0.9501, 0.152, 0.8238], ["O", 0.401, 0.4894, 0.5454], ["O", 0.0624, 0.0635, 0.6491], ["Si", 0.2234, 0.0363, 0.5432], ["O", 0.9705, 0.4582, 0.4425], ["O", 0.1218, 0.6237, 0.4107], ["O", 0.9768, 0.9646, 0.4375], ["Si", 0.3971, 0.2385, 0.8785], ["N", 0.0989, 0.49, 0.5743], ["O", 0.4009, 0.345, 0.9871], ["O", 0.7935, 0.8554, 0.9007], ["Ga", 0.3475, 0.7202, 0.6378], ["Si", 0.5814, 0.086, 0.6598], ["N", 0.742, 0.5661, 0.96], ["Ga", 0.2248, 0.5033, 0.5386], ["O", 0.362, 0.2866, 0.7726], ["Si", 0.711, 0.4954, 0.601], ["Ga", 0.3473, 0.387, 0.8207], ["O", 0.136, 0.1201, 0.4079]]}, "structure_after_r2scan": {"lattice_angstrom": [[10.88, 0.0, 0.0], [0.0, 10.88, 0.0], [0.0, 0.0, 33.812]], "sites_fractional": [["Si", 0.0262, 0.0211, 0.3982], ["Si", 0.2423, 0.2224, 0.3979], ["Si", 0.0202, 0.5146, 0.4039], ["Si", 0.2191, 0.7338, 0.4018], ["Si", 0.5194, 0.0351, 0.4047], ["Si", 0.7442, 0.2291, 0.4089], ["Si", 0.5144, 0.5324, 0.4124], ["Si", 0.7363, 0.7217, 0.4027], ["Si", 0.1289, 0.3741, 0.3618], ["Si", 0.3833, 0.1226, 0.3573], ["Si", 0.1225, 0.8728, 0.3583], ["Si", 0.3769, 0.6287, 0.3651], ["Si", 0.6245, 0.3786, 0.3698], ["Si", 0.8755, 0.1292, 0.3618], ["Si", 0.625, 0.8764, 0.3664], ["Si", 0.8741, 0.615, 0.361], ["Si", 0.0005, 0.2531, 0.322], ["Si", 0.2518, 0.9976, 0.3207], ["Si", 0.9944, 0.7464, 0.3215], ["Si", 0.2544, 0.5016, 0.3233], ["Si", 0.5066, 0.2584, 0.3231], ["Si", 0.7497, 0.9986, 0.3237], ["Si", 0.5005, 0.7534, 0.324], ["Si", 0.7452, 0.4932, 0.3233], ["Si", 0.125, 0.125, 0.2815], ["Si", 0.375, 0.375, 0.2815], ["Si", 0.125, 0.625, 0.2815], ["Si", 0.375, 0.875, 0.2815], ["Si", 0.625, 0.125, 0.2815], ["Si", 0.875, 0.375, 0.2815], ["Si", 0.625, 0.625, 0.2815], ["Si", 0.875, 0.875, 0.2815], ["Si", 0.0, 0.0, 0.2413], ["Si", 0.25, 0.25, 0.2413], ["Si", 0.0, 0.5, 0.2413], ["Si", 0.25, 0.75, 0.2413], ["Si", 0.5, 0.0, 0.2413], ["Si", 0.75, 0.25, 0.2413], ["Si", 0.5, 0.5, 0.2413], ["Si", 0.75, 0.75, 0.2413], ["Si", 0.125, 0.375, 0.2011], ["Si", 0.375, 0.125, 0.2011], ["Si", 0.125, 0.875, 0.2011], ["Si", 0.375, 0.625, 0.2011], ["Si", 0.625, 0.375, 0.2011], ["Si", 0.875, 0.125, 0.2011], ["Si", 0.625, 0.875, 0.2011], ["Si", 0.875, 0.625, 0.2011], ["Si", 0.0, 0.25, 0.1609], ["Si", 0.25, 0.0, 0.1609], ["Si", 0.0, 0.75, 0.1609], ["Si", 0.25, 0.5, 0.1609], ["Si", 0.5, 0.25, 0.1609], ["Si", 0.75, 0.0, 0.1609], ["Si", 0.5, 0.75, 0.1609], ["Si", 0.75, 0.5, 0.1609], ["Si", 0.125, 0.125, 0.1207], ["Si", 0.375, 0.375, 0.1207], ["Si", 0.125, 0.625, 0.1207], ["Si", 0.375, 0.875, 0.1207], ["Si", 0.625, 0.125, 0.1207], ["Si", 0.875, 0.375, 0.1207], ["Si", 0.625, 0.625, 0.1207], ["Si", 0.875, 0.875, 0.1207], ["Si", 0.9964, 0.0052, 0.0784], ["Si", 0.2483, 0.2455, 0.0812], ["Si", 0.0085, 0.4939, 0.0806], ["Si", 0.2525, 0.7476, 0.0775], ["Si", 0.4991, 0.9947, 0.0826], ["Si", 0.7538, 0.2505, 0.0803], ["Si", 0.4999, 0.5047, 0.08], ["Si", 0.7487, 0.753, 0.0803], ["Si", 0.1305, 0.3635, 0.0378], ["Si", 0.3751, 0.1187, 0.0436], ["Si", 0.1314, 0.8887, 0.0387], ["Si", 0.3767, 0.6148, 0.0342], ["Si", 0.634, 0.3854, 0.0424], ["Si", 0.8686, 0.1279, 0.0355], ["Si", 0.6141, 0.872, 0.0401], ["Si", 0.8865, 0.6304, 0.0447], ["Si", 0.9799, 0.273, 0.9952], ["Si", 0.2853, 0.9814, 0.9975], ["Si", 0.0178, 0.7467, 0.004], ["Si", 0.2883, 0.4454, 0.9976], ["Si", 0.5015, 0.2522, 0.0101], ["Si", 0.6935, 0.0381, 0.0039], ["Si", 0.4826, 0.7631, 0.9943], ["Si", 0.7842, 0.4927, 0.004], ["O", 0.3889, 0.9154, 0.7331], ["O", 0.6869, 0.8852, 0.5697], ["O", 0.2909, 0.3482, 0.8706], ["O", 0.239, 0.3933, 0.4978], ["O", 0.1352, 0.0074, 0.7336], ["N", 0.4412, 0.5005, 0.456], ["O", 0.0102, 0.8828, 0.7863], ["Ga", 0.7636, 0.2745, 0.7633], ["N", 0.4885, 0.7313, 0.6728], ["Ga", 0.2875, 0.6791, 0.7899], ["N", 0.2661, 0.6613, 0.5153], ["Si", 0.9298, 0.7123, 0.6772], ["O", 0.0755, 0.1103, 0.8055], ["O", 0.6707, 0.485, 0.6514], ["Ga", 0.4807, 0.1939, 0.7902], ["Ga", 0.9473, 0.3226, 0.4768], ["O", 0.9987, 0.5587, 0.9265], ["Si", 0.2436, 0.0226, 0.9056], ["Ga", 0.5884, 0.7484, 0.5669], ["O", 0.6275, 0.631, 0.4195], ["O", 0.2072, 0.6995, 0.8363], ["Si", 0.6132, 0.1923, 0.9325], ["Ga", 0.6963, 0.0046, 0.523], ["Ga", 0.4342, 0.6059, 0.5036], ["Ga", 0.6165, 0.3756, 0.6916], ["O", 0.014, 0.8492, 0.6797], ["O", 0.2225, 0.8958, 0.5284], ["O", 0.2111, 0.718, 0.7373], ["Si", 0.7192, 0.8105, 0.8607], ["Si", 0.7709, 0.9861, 0.9237], ["Ga", 0.1675, 0.7784, 0.4883], ["N", 0.7551, 0.9142, 0.7662], ["Si", 0.524, 0.6649, 0.9048], ["O", 0.0235, 0.2439, 0.9493], ["Ga", 0.6469, 0.9975, 0.7982], ["O", 0.8928, 0.0651, 0.9268], ["O", 0.4347, 0.0867, 0.6465], ["O", 0.2613, 0.0371, 0.9534], ["O", 0.7917, 0.0851, 0.5595], ["O", 0.7097, 0.304, 0.9265], ["O", 0.6108, 0.2081, 0.686], ["Ga", 0.2975, 0.7709, 0.5582], ["O", 0.2467, 0.9445, 0.7975], ["O", 0.265, 0.12, 0.5063], ["O", 0.1099, 0.0766, 0.8975], ["O", 0.2253, 0.4706, 0.9542], ["O", 0.936, 0.7903, 0.966], ["Ga", 0.0867, 0.1725, 0.6087], ["O", 0.79, 0.934, 0.4866], ["Si", 0.9457, 0.9808, 0.6595], ["O", 0.3267, 0.035, 0.5788], ["O", 0.4678, 0.4388, 0.704], ["O", 0.6275, 0.9121, 0.8441], ["O", 0.0066, 0.6279, 0.7092], ["O", 0.5398, 0.0426, 0.5198], ["Si", 0.1539, 0.6011, 0.7097], ["N", 0.5962, 0.1526, 0.9818], ["O", 0.8457, 0.0195, 0.6922], ["O", 0.4648, 0.2345, 0.5877], ["O", 0.6446, 0.169, 0.7821], ["Si", 0.9612, 0.4036, 0.5723], ["Si", 0.761, 0.993, 0.595], ["Ga", 0.6588, 0.4579, 0.9289], ["O", 0.85, 0.4843, 0.5927], ["O", 0.633, 0.4222, 0.5711], ["O", 0.8302, 0.7824, 0.8298], ["O", 0.2489, 0.8063, 0.4417], ["Si", 0.8685, 0.8951, 0.7998], ["Ga", 0.1754, 0.8779, 0.7036], ["Ga", 0.646, 0.6679, 0.6612], ["O", 0.4826, 0.2487, 0.9178], ["Si", 0.2669, 0.7434, 0.8773], ["O", 0.4338, 0.7665, 0.59], ["O", 0.2067, 0.6732, 0.914], ["O", 0.422, 0.7788, 0.7937], ["O", 0.2089, 0.6168, 0.6648], ["Ga", 0.7495, 0.8961, 0.7119], ["O", 0.8615, 0.0269, 0.8265], ["O", 0.1916, 0.4726, 0.7289], ["O", 0.7326, 0.9479, 0.9677], ["O", 0.9267, 0.3767, 0.5267], ["O", 0.252, 0.8875, 0.8879], ["O", 0.6609, 0.0748, 0.9073], ["Ga", 0.8723, 0.6566, 0.9421], ["Si", 0.3641, 0.1497, 0.6084], ["O", 0.8765, 0.9363, 0.6193], ["O", 0.3771, 0.8675, 0.9883], ["O", 0.6698, 0.0558, 0.6268], ["O", 0.2092, 0.7345, 0.6028], ["O", 0.0939, 0.0883, 0.5608], ["O", 0.5749, 0.9611, 0.6907], ["O", 0.4791, 0.2696, 0.8395], ["Ga", 0.4933, 0.3542, 0.5537], ["O", 0.56, 0.7024, 0.5169], ["Ga", 0.0992, 0.6095, 0.6146], ["O", 0.5243, 0.7286, 0.9489], ["O", 0.4722, 0.0245, 0.7949], ["O", 0.9729, 0.2876, 0.6015], ["Si", 0.1348, 0.5854, 0.9435], ["O", 0.5206, 0.5162, 0.9084], ["O", 0.4377, 0.0186, 0.4433], ["O", 0.8821, 0.3851, 0.9919], ["N", 0.7798, 0.7447, 0.6867], ["O", 0.7282, 0.3929, 0.7317], ["O", 0.8886, 0.2561, 0.7954], ["O", 0.3506, 0.5205, 0.7889], ["Ga", 0.4326, 0.1147, 0.4884], ["Si", 0.8992, 0.8644, 0.4657], ["Si", 0.4472, 0.8697, 0.6911], ["Si", 0.3668, 0.3702, 0.4713], ["O", 0.6507, 0.6908, 0.8794], ["Si", 0.115, 0.9898, 0.7802], ["O", 0.9524, 0.2166, 0.8685], ["O", 0.4127, 0.7129, 0.8783], ["O", 0.3063, 0.8746, 0.6685], ["O", 0.6324, 0.1295, 0.4149], ["O", 0.8097, 0.2606, 0.4496], ["Si", 0.382, 0.913, 0.7808], ["N", 0.3022, 0.2647, 0.4411], ["O", 0.243, 0.2235, 0.6201], ["O", 0.667, 0.6477, 0.604], ["Ga", 0.3484, 0.4257, 0.7379], ["O", 0.1236, 0.6523, 0.9871], ["O", 0.8316, 0.7672, 0.4355], ["O", 0.9552, 0.6609, 0.6342], ["O", 0.4637, 0.2887, 0.4995], ["O", 0.3397, 0.1057, 0.8807], ["Si", 0.995, 0.1579, 0.9107], ["O", 0.0028, 0.7918, 0.4899], ["Ga", 0.1566, 0.2384, 0.4797], ["Si", 0.9443, 0.1542, 0.8245], ["O", 0.3972, 0.4913, 0.5469], ["O", 0.0566, 0.0696, 0.6508], ["Si", 0.2205, 0.0374, 0.5451], ["O", 0.9683, 0.4595, 0.4436], ["O", 0.1212, 0.6238, 0.4119], ["O", 0.9733, 0.9662, 0.4385], ["Si", 0.395, 0.2427, 0.8796], ["N", 0.0947, 0.4932, 0.5752], ["O", 0.4, 0.3458, 0.9886], ["O", 0.7918, 0.86, 0.9002], ["Ga", 0.3433, 0.7225, 0.639], ["Si", 0.5762, 0.0898, 0.6611], ["N", 0.7411, 0.5662, 0.9608], ["Ga", 0.2207, 0.5058, 0.5394], ["O", 0.3538, 0.2899, 0.7741], ["Si", 0.7079, 0.4989, 0.6025], ["Ga", 0.3419, 0.3902, 0.8217], ["O", 0.1356, 0.1189, 0.4087]]}, "definitions": "The barrier for holes is the channel's valence edge less the insulator's, and that for electrons is the insulator's conduction edge less the channel's. By our own rule, the glass's valence edge passes over one filled level for every 20 anions, which in oxides usually puts it 0.2 to 0.7 eV under the highest, and with nitrogen can put it further. Its conduction edge passes over up to as many empty levels that are spread over fewer than ten atoms.", "run_times": ["r²SCAN and HSE06 on the channel's crystal in our DFT code (8 atoms): 26 s on 16 vCPUs (Intel Xeon).", "melt, quench and vibrations of the glass with PET-MAD, 6 runs (123 atoms): 1,172 to 3,433 s each on 4 vCPUs (AMD EPYC, Intel Xeon).", "r²SCAN relaxation of the glass in our DFT code, 6 runs (123 atoms): 211 to 495 s each on 16 vCPUs (AMD EPYC, Intel Xeon).", "levels of the glass in our DFT code, once with HSE06 and twice with dielectric-dependent PBE0, 6 runs (123 atoms): 395 to 811 s each on 16 vCPUs (AMD EPYC, Intel Xeon).", "melt and quench of the insulator on the channel with PET-MAD, 10 runs (237 atoms): 650 to 1,381 s each on 16 vCPUs (AMD EPYC, Intel Xeon).", "r²SCAN relaxation of the stack in our DFT code, 10 runs (237 atoms): 126 to 229 s each on 16 vCPUs (AMD EPYC, Intel Xeon)."]}